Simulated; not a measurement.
{"formula": "Sc3Hf2TaN6", "space_group": "C2/m", "property": "relaxed structure and formation energy", "method": {"name": "r²SCAN", "program": "dft", "known_error": "On compounds other than oxides and halides in our tests, it missed measured formation enthalpies by 0.06 eV per atom and volumes by 1.6% on average. Its competing phases and elements may have used any of our builds. Put on one zero, their energies agreed within 0.13 meV per atom in nine of ten, but about one magnetic run in fifty ended in another state."}, "notes": ["A learned potential took the relaxation's first steps, and DFT finished it. No distortion of lower symmetry was looked for, except any that an order of spins or orbitals brings, so the crystal may be unstable against one.", "The values with spin–orbit coupling rest on a further run, with no atom moved. All the others leave it out.", "The hull is built from a list of measured and predicted phases of these elements, in the same method. Most of those were relaxed by a learned potential and then loosely by DFT, which in a few left the potential's cell as it was.", "In our tests the cohesive energies of 22 transition metals missed by 0.4 eV per atom on average, and a compound carries its elements' errors in proportion.", "The states at the Fermi level are averaged over about 0.1 eV.", "A label such as Sc1 counts that element's sites, in the structure's order.", "Our list of phases has no other structure of this formula, so none was compared."], "structure": {"cell": {"a": 5.475, "b": 9.483, "c": 5.508, "beta": 109.41}, "sites": [["Sc", "2a", 0, 0, 0], ["Sc", "4g", 0, 0.3333, 0], ["Hf", "4h", 0, 0.1671, 0.5], ["Ta", "2d", 0, 0.5, 0.5], ["N", "4i", 0.2502, 0, 0.7462], ["N", "8j", 0.2475, 0.3341, 0.7445]], "relaxed_in": "r²SCAN", "before_relaxation": {"source": "a calculated one from the Alexandria database", "space_group": "C2/m", "cell": {"a": 5.496, "b": 9.52, "c": 5.535, "beta": 109.42}, "sites": [["Sc", "2a", 0, 0, 0], ["Sc", "4g", 0, 0.3331, 0], ["Hf", "4h", 0, 0.1669, 0.5], ["Ta", "2d", 0, 0.5, 0.5], ["N", "4i", 0.2496, 0, 0.7462], ["N", "8j", 0.2474, 0.3339, 0.744]]}}, "values": {"formation_energy_eV_per_atom": -1.975, "energy_above_hull_meV_per_atom": 55, "cohesive_energy_eV_per_atom": 7.1, "band_gap_eV": 0.0, "states_at_fermi_level_per_eV_per_atom": 0.27, "unenhanced_sommerfeld_coefficient_mJ_per_K2_per_mol_of_atoms": 0.63, "density_g_per_cm3": 9.32, "volume_Å3_per_atom": 11.24, "magnetic_order": "none", "formation_energy_with_spin_orbit_eV_per_atom": -1.972, "band_gap_with_spin_orbit_eV": 0.0, "states_at_fermi_level_with_spin_orbit_per_eV_per_atom": 0.27, "dimensions_of_bonding": 3, "is_polar": false, "nearest_neighbours_Å": {"Hf–N": 2.22, "Ta–N": 2.22, "Sc–N": 2.25}, "neighbours": {"Sc1": "6 N (4 at 2.25 and 2 at 2.26 Å), 6 Sc at 3.16 Å, 2 Ta at 3.17 Å and 4 Hf at 3.18 Å [ScN₆ octahedron]", "Sc2": "6 N (4 at 2.25 and 2 at 2.26 Å), 6 Sc at 3.16 Å, 4 Hf at 3.17 Å and 2 Ta at 3.18 Å [ScN₆ octahedron]", "Hf": "6 N (2 at 2.22 and 4 at 2.23 Å), 3 Hf (2 at 3.16 and 1 at 3.17 Å), 3 Ta at 3.16 Å and 6 Sc (4 at 3.17 and 2 at 3.18 Å) [HfN₆ octahedron]", "Ta": "6 N at 2.22 Å, 6 Hf at 3.16 Å and 6 Sc (2 at 3.17 and 4 at 3.18 Å) [TaN₆ octahedron]", "N1": "1 Ta at 2.22 Å, 2 Hf at 2.23 Å and 3 Sc (2 at 2.25 and 1 at 2.26 Å)", "N2": "1 Ta at 2.22 Å, 2 Hf at 2.22 and 2.23 Å and 3 Sc (2 at 2.25 and 1 at 2.26 Å)"}, "lowest_mixture_of_other_formulas": [{"formula": "ScHfN2", "space_group": "R-3m", "share_of_atoms": 0.667, "formation_energy_eV_per_atom": -2.111, "structure_is_from": "Alexandria"}, {"formula": "ScTaN2", "space_group": "P6_3/mmc", "share_of_atoms": 0.333, "formation_energy_eV_per_atom": -1.867, "structure_is_from": "the Materials Project"}], "energy_above_that_mixture_meV_per_atom": 55}, "notes_on_the_results": {"notes": ["Through its 6 N, each Sc shares edges with 6 Sc, 4 Hf and 2 Ta, and corners with 4 Hf and 2 Ta. Through its 6 N, Hf shares edges with 6 Sc, 3 Hf and 3 Ta, and corners with 6 Sc. Through its 6 N, Ta shares edges with 6 Sc and 6 Hf, and corners with 6 Sc.", "The formation energy is relative to hcp Sc (ferromagnetic in r²SCAN, unlike the real metal; the moments lower that metal by about 40 meV per Sc atom), hcp Hf, bcc Ta and N₂ molecules.", "No lower state came from starting with parallel or opposed spins."]}, "run_times": {"relaxation_and_ground_state": ["The learned potential PET-MAD, first guess at the structure, which DFT may not use (12 atoms): 10 s on 4 vCPUs (AMD EPYC).", "r²SCAN single point, 5 runs (12 atoms): from 14 s (294 k-points, light settings) to 20 s (84 k-points, spin-polarised) on 4 vCPUs (AMD EPYC), summing to 82 s.", "r²SCAN single point, 8 runs: from 9 s (12 atoms, 252 k-points, spin-polarised, light settings) to 33 s (24 atoms, 144 k-points, spin-polarised, light settings) on 16 vCPUs, summing to 2.3 min.", "r²SCAN relaxation, 2 runs (12 atoms): 13 s (288 k-points, 5 steps) and 27 s (9×9×9 k-mesh, 4 steps) on 16 vCPUs (AMD EPYC).", "r²SCAN single point with band energies (12 atoms, 7×7×7 k-mesh, bands at 476 k-points): 23 s on 16 vCPUs (AMD EPYC).", "r²SCAN single point with density of states (12 atoms, 135 k-points, 1,080-point k-mesh for the density of states): 15 s on 16 vCPUs (AMD EPYC).", "r²SCAN+SOC single point with density of states (12 atoms, 135 k-points, 1,080-point k-mesh for the density of states): 41 s on 16 vCPUs (AMD EPYC).", "Together these used 75 vCPU-minutes."]}}